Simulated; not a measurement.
{"formula": "Mn2O3", "space_group": "Pbca", "property": "relaxed structure and ground state", "method": {"name": "PBE0", "program": "dft", "in_general": "The crystal is relaxed with density functional theory in a plane-wave PAW code, using PBE0, a hybrid functional with a quarter of exact exchange, with spin. DFT starts from a learned potential's guess (PET-MAD or PET-OMat) where that lies near the starting structure, and from the starting structure too where the guess goes far. A few collinear magnetic orders are tried wherever a moment survives, and the relaxation keeps the starting symmetry unless such an order lowers it. All this is at 0 K, for perfectly ordered crystals, without zero-point energy, spin–orbit coupling, a Hubbard U or long-range dispersion forces. Here r²SCAN relaxes each crystal first and searches its magnetic orders. PBE0 then relaxes it again on a coarser k-mesh, and its energy is corrected to the usual mesh by the change that r²SCAN shows between the two. In HSE06, where we tested it, that leaves an error of about 2 meV per atom in an insulator, and up to 20 in a metal. Where both functionals give a crystal no moments and a gap of over 0.15 eV, and r²SCAN shows that the coarser mesh displaces its structure, that is corrected in the same way."}, "values": {"volume_Å3_per_atom": 10.42, "density_g_per_cm3": 5.03, "formation_energy_eV_per_atom": -1.913, "band_gap_eV": 3.03, "least_direct_gap_eV": 3.04, "magnetic_order": "antiferromagnetic", "net_spin_moment_μB_per_formula_unit": 0.0, "largest_atomic_spin_moment_μB": 3.36}, "structure": {"cell": {"a": 9.408, "b": 9.46, "c": 9.364}, "sites": [["Mn", "4a", 0, 0, 0], ["Mn", "4b", 0, 0, 0.5], ["Mn", "8c", 0.0152, 0.244, 0.2174], ["Mn", "8c", 0.2129, 0.0023, 0.7559], ["Mn", "8c", 0.2408, 0.7145, 0.0088], ["O", "8c", 0.073, 0.6212, 0.1509], ["O", "8c", 0.0838, 0.1255, 0.8601], ["O", "8c", 0.1179, 0.6488, 0.4214], ["O", "8c", 0.1414, 0.1524, 0.5953], ["O", "8c", 0.1456, 0.5803, 0.8819], ["O", "8c", 0.1578, 0.0881, 0.14]], "relaxed_in": "PBE0", "starting_structure": "a measured one from the Crystallography Open Database", "before_relaxation": {"space_group": "Pbca", "cell": {"a": 9.405, "b": 9.423, "c": 9.416}, "sites": [["Mn", "4a", 0, 0, 0], ["Mn", "4b", 0, 0, 0.5], ["Mn", "8c", 0.0059, 0.2475, 0.2152], ["Mn", "8c", 0.2147, 0.0013, 0.753], ["Mn", "8c", 0.2456, 0.7149, 0.0046], ["O", "8c", 0.0805, 0.6276, 0.1492], ["O", "8c", 0.0851, 0.1299, 0.8557], ["O", "8c", 0.1241, 0.6469, 0.4196], ["O", "8c", 0.1343, 0.1471, 0.5869], ["O", "8c", 0.1443, 0.5824, 0.8745], ["O", "8c", 0.1503, 0.0847, 0.133]]}}, "measured": ["Measured at an unlisted temperature: a = 9.405 Å, b = 9.423 Å and c = 9.416 Å (Geller, Acta Crystallographica B, 1971; COD 9007520). The relaxed volume is 0.1% smaller. In the measured cell, the relaxed fractional coordinates put every atom within 0.12 Å of its measured place."], "notes_on_the_results": {"notes": ["Relaxed Mn₂O₃: space group Pbca, 80 atoms in the primitive cell, 10.42 Å³ per atom, 5.03 g/cm³", "Neighbours: Mn1 and Mn2 have 6 O at 1.92 to 2.16 Å [MnO₆ octahedron, uneven bonds, angles 83 to 97°]. Mn3 has 6 O (5 at 1.89 to 2.12 and 1 at 2.43 Å). Mn4 has 6 O at 1.84 to 2.29 Å. Mn5 has 6 O (4 at 1.86 to 1.96 and 2 at 2.25 to 2.32 Å). O1 and O6 have 4 Mn at 1.84 to 2.25 Å. O2 and O3 have 4 Mn (3 at 1.92 to 2.02 and 1 at 2.29 to 2.32 Å). O4 has 4 Mn (2 at 1.86 to 1.92 and 2 at 2.16 to 2.18 Å, the nearest two 106° apart). O5 has 4 Mn (3 at 1.92 to 1.96 and 1 at 2.43 Å). The shortest Mn–Mn distance is 3.03 Å.", "Formation energy: −1.913 eV per atom, from antiferromagnetic δ-Mn (space group Im-3m, not its usual form) and O₂ molecules.", "Magnetism: antiferromagnetic, with no net moment. Spins are opposed in all of the Mn3–Mn5 pairs at 3.03 Å and in none of the Mn1–Mn4 pairs at 3.04 Å. The moments within atomic spheres, whose radii are about 0.4 of each atom's shortest bond and so grow with it, are Mn2 ±3.32, Mn1 ±3.36, Mn5 ±3.26, Mn3 ±3.30, Mn4 ±3.22, O3 ±0.05, O4 ±0.08, O6 ±0.09, O2 ±0.05, O1 ±0.04 μB. r²SCAN searched the magnetic orders from 52 collinear starts, and its best with opposed spins was then relaxed in PBE0, as were parallel spins. In PBE0 it lies 18.3 meV per Mn below them. In r²SCAN itself, the best order with opposed spins lies 8.8 meV per Mn below parallel spins. The parallel state has little or no gap there.", "r²SCAN had relaxed the crystal to 10.40 Å³ per atom.", "Band gap (PBE0): 3.03 eV, indirect, from the zone-boundary point k = (0.5, 0, 0) to Γ. The least direct gap is 3.04 eV, at Γ. On this structure r²SCAN's gap is 0.62 eV, and direct. Here k is in the reciprocal axes of the conventional cell."]}, "run_times": {"this_calculation": ["The learned potential PET-OMat, first guess at the structure, which DFT may not use (80 atoms): 12 s on 4 vCPUs (Intel Xeon).", "r²SCAN single point, 66 runs (80 atoms, spin-polarised): from 23 s (3×3×3 k-mesh, light settings) to 3.5 min (54 k-points) on 16 vCPUs, summing to 63 min.", "r²SCAN single point, 2 runs (80 atoms, 2 k-points, spin-polarised): 30 to 31 s each on 4 vCPUs (AMD EPYC).", "r²SCAN relaxation, 15 runs (80 atoms, spin-polarised): from 1.9 min (3×3×3 k-mesh, 8 steps) to 10 min (54 k-points, 2 steps) on 16 vCPUs, summing to 60 min.", "PBE0 single point, 3 runs (80 atoms, spin-polarised): from 39 s (2 k-points) to 6.0 min (4 k-points) on 32 vCPUs, summing to 7.3 min.", "PBEsol+U single point, 4 runs (80 atoms, 4 k-points, spin-polarised): 54 to 69 s each on 4 vCPUs (AMD EPYC), summing to 4.2 min.", "PBEsol+U search for the lowest filling of the orbitals, 2 runs (80 atoms, 4 k-points, spin-polarised, light settings): 2.4 to 4.1 min each on 4 vCPUs (AMD EPYC).", "PBE0 single point, 2 runs (80 atoms, 2 k-points, spin-polarised): 8.0 to 17 min each on 32 vCPUs.", "PBE0 relaxation, 2 runs (80 atoms, 2 k-points, spin-polarised): 2.1 min (8 steps) and 2.4 min (7 steps) on 32 vCPUs (AMD EPYC).", "r²SCAN single point with band energies, 2 runs (80 atoms, 54 k-points, spin-polarised): 84 s (bands at 10 k-points) and 2.2 min (bands at 47 k-points) on 16 vCPUs (AMD EPYC).", "PBE0 single point with band energies (80 atoms, 4 k-points, bands at 1 k-point, spin-polarised): 10 min on 32 vCPUs (Intel Xeon).", "Together these used 60 vCPU-hours."]}}